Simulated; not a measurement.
{"formula": "Y2MgPt2", "space_group": "P4/mbm", "property": "plasma frequency and Fermi velocity", "method": {"name": "r²SCAN", "program": "The DFT code and BoltzTraP2 26.3.1", "known_error": "In our tests on 28 metals, its plasma frequencies missed the measured ones by 13% in the median and were mostly too high, most of all in the magnets Fe and FeSn, at 1.7 and 2.6 times the measured."}, "notes": ["BoltzTraP2 interpolated the bands from 252 irreducible k-points. The sums over the Fermi surface are at 300 K, without spin–orbit coupling. The plasma frequency is Drude's, unscreened. All electrons are taken to have one mean free path λ, which isn't calculated. Correlations that make electrons heavier are left out."], "structure": {"cell": {"a": 7.606, "c": 3.812}, "sites": [["Y", "4g", 0.1648, 0.6648, 0], ["Mg", "2b", 0, 0, 0.5], ["Pt", "4h", 0.363, 0.863, 0.5]], "relaxed_in": "r²SCAN", "starting_structure": "a calculated one from the Open Quantum Materials Database"}, "values": {"plasma_frequency_eV": 4.04, "rms_fermi_velocity_1e5_m_per_s": 4.65, "resistivity_times_mean_free_path_1e-16_ohm_m2": 15.7, "lowest_plasma_frequency_eV": 3.37, "highest_plasma_frequency_eV": 4.33, "resistivity_times_mean_free_path_along_best_axis_1e-16_ohm_m2": 14.9, "resistivity_times_mean_free_path_along_worst_axis_1e-16_ohm_m2": 17.8}, "ground_state": {"method": "r²SCAN", "program": "dft", "energy_above_hull_meV_per_atom": 42, "magnetic_order": "none"}, "notes_on_the_results": {"notes": ["The plasma frequency is 4.33 eV in the ab plane and 3.37 along c, with a root mean square of 4.04. On their own k-mesh, these sums have 0.63 states per eV and atom at the Fermi level.", "The resistivity times λ is 14.9 × 10⁻¹⁶ Ω m² in the ab plane and 17.8 along c, with a harmonic mean of 15.7."]}, "run_times": {"this_property": ["r²SCAN single point with band energies (10 atoms, 192 k-points, bands at 48 k-points): 16 s on 4 vCPUs (AMD EPYC).", "r²SCAN single point with band energies, 4 runs (10 atoms, 192 k-points): from 10 s (bands at 106 k-points) to 15 s (bands at 252 k-points) on 16 vCPUs (AMD EPYC), summing to 53 s.", "BoltzTraP2, band interpolation and Boltzmann transport, 3 runs (10 atoms, 8 bands): from 5 s (106 irreducible k-points) to 6 s (48 irreducible k-points) on 4 vCPUs (AMD EPYC), summing to 16 s.", "Together these used 16 vCPU-minutes."]}}